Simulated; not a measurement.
{"formula": "CrFe4", "space_group": "Fmmm", "property": "relaxed structure and formation energy", "method": {"name": "r²SCAN", "program": "dft", "known_error": "On magnetic metals in our tests, it missed measured formation enthalpies by 0.08 eV per atom and volumes by 2% on average. Its competing phases and elements may have used any of our builds. Put on one zero, their energies agreed within 0.13 meV per atom in nine of ten, but about one magnetic run in fifty ended in another state."}, "notes": ["A learned potential took the relaxation's first steps, and DFT finished it. No distortion of lower symmetry was looked for, except any that an order of spins or orbitals brings, so the crystal may be unstable against one.", "The hull is built from a list of measured and predicted phases of these elements, in the same method. Most of those were relaxed by a learned potential and then loosely by DFT, which in a few left the potential's cell as it was.", "In our tests the cohesive energies of 22 transition metals missed by 0.4 eV per atom on average, and a compound carries its elements' errors in proportion.", "The states at the Fermi level are averaged over about 0.1 eV.", "A label such as Fe1 counts that element's sites, in the structure's order.", "The formation energy is relative to antiferromagnetic bcc Cr and ferromagnetic bcc Fe.", "Our list of phases has no other structure of this formula, so none was compared.", "The relaxed crystal is itself among the listed phases, one from the Materials Project.", "r²SCAN puts the magnetic metals Cr, Fe and Co too low in energy beside many of their compounds, so one that has been made can seem unstable, most of all where that element is among its competing phases. In our tests, the formation energies of CoSb, Co₂P, Zr₂Co, HfCo₂, FeGe, FeSi and Cr₃Si lay about 0.1 to 0.2 eV per atom above measured ones, but those of Pt's alloys with Cr or Fe (CrPt₃, FePt, FePt₃ and Fe₃Pt) lay about as far below.", "r²SCAN can give a metal moments that are too large, or that the real one lacks, and can choose the wrong order."], "values": {"formation_energy_eV_per_atom": 0.099, "energy_above_hull_meV_per_atom": 99, "cohesive_energy_eV_per_atom": 4.33, "band_gap_eV": 0.0, "states_at_fermi_level_per_eV_per_atom": 0.67, "unenhanced_sommerfeld_coefficient_mJ_per_K2_per_mol_of_atoms": 1.58, "density_g_per_cm3": 7.92, "volume_Å3_per_atom": 11.54, "magnetic_order": "ferrimagnetic", "kind_of_order_is_decided_in_this_method": true, "net_moment_μB_per_formula_unit": 9.38, "dimensions_of_bonding": 3, "is_polar": false, "nearest_neighbours_Å": {"Cr–Cr": 2.46, "Fe–Fe": 2.46}, "neighbours": {"Cr": "6 Cr (4 at 2.46 and 2 at 2.86 Å) and 8 Fe (4 at 2.47 and 4 at 2.83 Å)", "Fe1": "14 Fe (8 at 2.46 to 2.48 and 6 at 2.84 to 2.86 Å)", "Fe2": "10 Fe (6 at 2.46 to 2.48 and 4 at 2.84 to 2.86 Å) and 4 Cr (2 at 2.47 and 2 at 2.83 Å)"}, "lowest_mixture_of_other_formulas": [{"formula": "Fe", "share_of_atoms": 0.8}, {"formula": "Cr", "share_of_atoms": 0.2}], "energy_above_that_mixture_meV_per_atom": 99}, "structure": {"cell": {"a": 2.864, "b": 3.996, "c": 20.173}, "sites": [["Cr", "4a", 0, 0, 0], ["Fe", "8i", 0, 0, 0.1999], ["Fe", "8i", 0, 0, 0.4004]], "relaxed_in": "r²SCAN", "before_relaxation": {"source": "a calculated one from the Materials Project", "space_group": "Fmmm", "cell": {"a": 2.851, "b": 3.994, "c": 20.111}, "sites": [["Cr", "4a", 0, 0, 0], ["Fe", "8i", 0, 0, 0.1998], ["Fe", "8i", 0, 0, 0.4004]]}}, "run_times": {"relaxation_and_ground_state": ["The learned potential PET-OMat, first guess at the structure, which DFT may not use (5 atoms): 9 s on 4 vCPUs (AMD EPYC).", "r²SCAN single point, 3 runs (5 atoms, spin-polarised): from 11 s (160 k-points) to 2.3 min (675 k-points, light settings) on 4 vCPUs, summing to 3.6 min.", "r²SCAN relaxation, 7 runs (spin-polarised): from 19 s (5 atoms, 675 k-points, 6 steps) to 1.8 min (10 atoms, 800 k-points, 7 steps) on 4 vCPUs, summing to 6.7 min.", "r²SCAN relaxation (10 atoms, 450 k-points, spin-polarised, 10 steps): 24 s on 16 vCPUs (Intel Xeon).", "r²SCAN single point, 33 runs: from 7 s (5 atoms, 765 k-points, spin-polarised, light settings) to 94 s (10 atoms, 400 k-points, spin-polarised, light settings) on 4 vCPUs, summing to 15 min.", "r²SCAN single point (10 atoms, 450 k-points, spin-polarised, light settings): 11 s on 16 vCPUs (AMD EPYC).", "r²SCAN single point with band energies (5 atoms, 1,600 k-points, bands at 657 k-points, spin-polarised): 2.7 min on 4 vCPUs (AMD EPYC 7R43).", "Together these used 2.0 vCPU-hours."]}}